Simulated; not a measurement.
{"fragment": "EtCpH", "formula": "C7H10", "abbreviations": {"EtCpH": "1-ethylcyclopentadiene, C7H10"}, "face": "Ir(211)", "about": "Part of a network of reactions for the thermal atomic layer deposition of Ir on itself. The slab was cut from the crystal at rev-vdW-DF2's lattice (a = 3.859 Å), and is 8.5 Å thick, with its lowest 50% of atoms held. It has (111) terraces three atoms wide, between (100) steps. In rev-vdW-DF2's tests of this slab with Cl, CO and an adatom, a finer k-mesh than the energies' moved an energy of adsorption by up to 0.008 eV (0.4%), a wider cell (where the site was the same) by 0.009 eV (0.5%), and more held layers by 0.02 eV (1.2%), where the percentages are of those energies' mean size.", "method": "Plane-wave PAW DFT. rev-vdW-DF2 made the structures and vibrations, from starts that learned potentials proposed, and r²SCAN+rVV10, optB88-vdW and RPBE are single points on those structures. optB88-vdW is close kin to rev-vdW-DF2, so their agreement shows little, and RPBE has no dispersion, so it binds large fragments too weakly. A star marks what is adsorbed. Each fragment is alone in its cell on a clean face, where a film that grows is crowded and rough. Energies are electronic, with no zero-point energy unless they say so. The slab is Ir72, with its lowest 36 atoms held, in a cell of 1.09 nm² by 27.5 Å, with a dipole correction. Its k-mesh is 2×2 shifted for structures and 3×3 shifted for energies, which are extrapolated from a Gaussian smearing of 0.2 eV. Each energy had a search for lower electronic states. rev-vdW-DF2's also tested for a magnet, and the other methods have spin only where it found one. Free molecules and solids were relaxed in rev-vdW-DF2 too, in cells and meshes of their own, and each method has one cutoff for them and the slab. Atoms count as bonded within 1.22 times the sum of their covalent radii plus 0.1 Å, and hollows of different stacking aren't told apart. Wavenumbers are with the slab held still, so by the reduced mass the stretch of a bond to one of its atoms is too low, by up to about half where that atom is much the lighter.", "search": "The learned potential PET-MAD relaxed 112 starts, which were made by docking it at random sites. It then tried 96 changes to the lowest. Another learned potential relaxed 144 more starts. DFT relaxed 5 of the proposed structures.", "known_errors": ["Against 9 binding energies of H, O and small molecules on Ru, Rh and Ir, derived from measurements, the mean absolute error was 0.33 eV (29% of the mean size) in rev-vdW-DF2, 0.49 (43%) in r²SCAN+rVV10, 0.33 (29%) in optB88-vdW and 0.29 (25%) in RPBE. In rev-vdW-DF2, all of them were too strong. RPBE's error is mostly that of NH₃ and two alkanes, which it binds too weakly or not at all. In rev-vdW-DF2, 7 differences between them of over 0.2 eV (0.61 on average) were 25% off, and 100% had the right sign. So rev-vdW-DF2 missed our pass mark (0.2 eV and 25%, with differences under 50% off and 85% right in sign). Trends between faces are barely tested. No measured case had a halogen, a precursor or a large ligand, or was on Mo or a compound.", "A random 75 early fragments were searched again, about three times as hard and from another seed. In rev-vdW-DF2 that found a state over 0.1 eV lower (3% of a mean formation energy) in 6 of them, by at most 0.8 eV. The larger ones among them had had about 50 to 65 starts on PET-MAD, where later ones have 112."], "first_starts_that_became_something_else_on_PET-MAD": {"cyclo[C(CH2CH3)CCHCHCH2]* + H*": 4, "(EtCp)* + H*": 1, "cyclo[C(CH2CH3)CH2CHCCH]* + H*": 1, "CH3CH2C(C)CH2CHCH* + H*": 1}, "adsorption_energy_eV": {"reaction": "EtCpH(g) → EtCpH*", "rev-vdW-DF2": -3.48, "r²SCAN+rVV10": -3.96, "optB88-vdW": -3.39, "RPBE": -1.89, "range": "2.07 eV, 65% of their mean size (0.57 eV without RPBE)", "signs": "agree"}, "formation_energy_eV": {"reaction": "7 CH4(g) → EtCpH* + 9 H2(g)", "rev-vdW-DF2": 3.62, "r²SCAN+rVV10": 4.06, "optB88-vdW": 3.69, "RPBE": 6.06, "range": "2.44 eV, 56% of their mean size (0.44 eV without RPBE)", "signs": "agree"}, "desorption": {"about": "Whole, by detailed balance with an ideal gas, assuming that every collision sticks with no barrier, on 15 sites a nm². It may react sooner. The adsorbate's atoms vibrate harmonically on a rigid slab, with imaginary modes and those under 50 cm⁻¹ raised to that, which understates the entropy of what is loosely bound.", "°C": [200, 300, 400], "rev-vdW-DF2_zero_point_change_on_adsorbing_eV": 0.02, "free_energy_of_adsorption_at_10_Pa_eV": {"rev-vdW-DF2": [-2.02, -1.72, -1.42], "r²SCAN+rVV10": [-2.49, -2.19, -1.89], "optB88-vdW": [-1.93, -1.63, -1.33], "RPBE": [-0.42, -0.12, 0.18]}, "log10_rate_constant_per_s": {"rev-vdW-DF2": [-17.6, -11.2, -6.8], "r²SCAN+rVV10": [-22.6, -15.4, -10.3], "optB88-vdW": [-16.6, -10.4, -6.1], "RPBE": [-0.5, 2.9, 5.2], "range": [22.1, 18.3, 15.5], "range_without_RPBE": [6.0, 5.0, 4.2]}}, "in_rev-vdW-DF2": {"bonded": "C to 1 Ir (×4)", "bonds_to_the_slab_Å": {"C8–Ir(s)": [2.19], "C9–Ir(s)": [2.16], "C11–Ir(s)": [2.2], "C13–Ir(s)": [2.16]}, "own_bonds_Å": {"C1–C5": 1.52, "C5–C8": 1.51, "C8–C9": 1.45, "C9–C11": 1.48, "C11–C13": 1.44, "C8–C15": 1.53, "C13–C15": 1.52}, "bader_charge_e": -0.04, "bader_charges_e": {"C1": 0.02, "C5": 0.06, "C8": -0.08, "C9": -0.1, "C11": -0.09, "C13": -0.1, "C15": 0.04}, "work_function_eV": {"clean": 5.53, "with_it": 4.55}, "d_band_centre_of_the_bonded_atoms_when_clean_eV": -1.9, "largest_move_of_a_slab_atom_Å": 0.08, "wavenumbers_cm-1": "60 87 103 132 164 226 259 272 376 408 410 461 580 607 736 742 794 805 841 894 902 943 949 965 1028 1036 1045 1114 1124 1177 1227 1236 1272 1294 1328 1356 1378 1389 1402 1421 1434 2790 2860 2862 2885 2936 2974 3015 3070 3076 3091", "poses_and_their_eV_above_it_on_the_structures_mesh": [["C to 1 Ir (×4)", 0.0], ["C to 1 Ir (×4)", 0.02], ["H to 1 Ir; C to 1 Ir (×3); C to 2 Ir", 0.47]], "structure_Å": "C1 0.00 0.00 2.85; H2 -0.96 0.01 3.39; H3 0.64 -0.77 3.31; H4 -0.20 -0.32 1.81; C5 0.68 1.37 2.88; H6 0.84 1.67 3.94; H7 1.69 1.30 2.43; C8 -0.10 2.46 2.20; C9 0.43 3.78 1.93; H10 1.47 4.08 2.12; C11 -0.68 4.76 1.92; H12 -0.51 5.83 2.07; C13 -1.91 4.06 2.18; H14 -2.77 4.55 2.64; C15 -1.58 2.62 2.55; H16 -2.24 1.87 2.08; H17 -1.69 2.50 3.65; Ir(s) 0.29 2.72 0.06; Ir(s) -1.81 4.47 0.07"}, "run_times": ["a search for a fragment's poses with the learned potential PET-MAD (89 atoms): 570 s on 16 vCPUs (AMD EPYC).", "relaxations with a learned potential, and not DFT (89 atoms): 28 s on one shared H100.", "rev-vdW-DF2 relaxation of a slab, 6 runs (72 to 89 atoms): 37 to 531 s each on 16 vCPUs (AMD EPYC, Intel Xeon).", "rev-vdW-DF2 single point on a slab, with a search for lower electronic states, 3 runs (72 to 89 atoms): 43 to 546 s each on 16 vCPUs (AMD EPYC).", "r²SCAN+rVV10 single point on a slab, with a search for lower electronic states, 2 runs (72 to 89 atoms): 302 to 376 s each on 16 vCPUs (AMD EPYC, Intel Xeon).", "optB88-vdW single point on a slab, with a search for lower electronic states, 2 runs (72 to 89 atoms): 76 to 98 s each on 16 vCPUs (AMD EPYC, Intel Xeon).", "RPBE single point on a slab, with a search for lower electronic states, 2 runs (72 to 89 atoms): 46 to 53 s each on 16 vCPUs (AMD EPYC).", "rev-vdW-DF2 force constants of an adsorbate by finite differences in the DFT code, 3 runs (89 atoms): 816 to 1,136 s each on 16 vCPUs (Intel Xeon)."]}